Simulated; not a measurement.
{"formula": "Y3PtIn3Sn2", "space_group": "P-62m", "property": "pair of antisites", "of": {"defect": "In and Sn on each other's sites", "charge": 0}, "method": {"name": "r²SCAN supercell, relaxed in a fixed cell", "program": "dft", "known_error": "It wasn't checked against measurement; in our tests larger cells changed it by up to 0.52 eV, and may change it by more where the two atoms aren't neighbours or leave their sites."}, "notes": ["Two nearby atoms of unlike elements, from among In, Pt, Sn and Y, were exchanged in a supercell of 54 atoms that repeats every 11.6 Å, and all atoms were relaxed in the fixed cell.", "The values leave out spin–orbit coupling."], "structure": {"cell": {"a": 7.586, "c": 4.404}, "sites": [["Y", "3f", 0.392, 0, 0], ["Pt", "1a", 0, 0, 0], ["In", "3g", 0.7641, 0, 0.5], ["Sn", "2d", "1/3", "2/3", 0.5]], "relaxed_in": "r²SCAN", "starting_structure": "a calculated one from the Alexandria database"}, "values": {"energy_to_exchange_two_nearby_atoms_eV": 0.38}, "ground_state": {"method": "r²SCAN", "program": "dft", "energy_above_hull_meV_per_atom": 24, "magnetic_order": "none"}, "notes_on_the_results": {"notes": ["The cheapest pair that stays exchanged is In–Sn (2.97 Å), whose exchange takes 0.38 eV.", "The mean distance to the atoms that were nearest to each site goes from 2.97 to 3.00 Å with Sn on In's site (2 Pt, 3 In and 1 Sn, which end at 2.87 to 3.15 Å) and from 3.13 to 3.12 Å with In on Sn's site (6 Y, 1 Sn and 2 In, which end at 2.91 to 3.22 Å).", "A learned potential (PET-OMat) gave DFT its first guesses, and found no other low minimum by pushing the atoms around this pair, leaving aside any in which it goes back. Also relaxed: In–Pt (2.84 Å), 0.78 eV higher; Pt–Y (4.61 Å) from a pushed guess, 3.82 eV higher; Pt–Y (4.61 Å) from its first guess, 4.61 eV higher. Part of that comparison is only on the relaxation's coarser k-points. Pt–Y (2.97 Å) doesn't count, since on relaxing one of the two atoms goes back to its own site. Further pairs were relaxed only with that potential, which puts Pt–Sn (4.90 Å), In–Y (3.40 Å), In–Y (3.58 Å) and Sn–Y (3.21 Å) higher, though it can misrank them."]}, "run_times": {"this_property": ["The learned potential PET-OMat, relaxations of a supercell with an antisite pair, 2 runs (54 atoms): 25 s (7 defect positions) and 26 s (1 defect position) on 16 vCPUs.", "r²SCAN relaxation in a fixed cell, 7 runs (54 atoms, 16 k-points): from 30 s (5 steps) to 3.7 min (6 steps) on 16 vCPUs, summing to 10 min.", "r²SCAN single point, 12 runs (54 atoms): from 54 s (16 k-points, spin-polarised) to 6.7 min (5×5×5 k-mesh) on 16 vCPUs, summing to 28 min.", "r²SCAN single point, 2 runs (9 atoms): 19 s (96 k-points) and 81 s (750 k-points) on 4 vCPUs (Intel Xeon).", "Together these used 11 vCPU-hours.", "Its runs, timed or not, include those on the perfect crystal."]}}